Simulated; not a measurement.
{"formula": "Hf2TiPt4Sb4", "space_group": "I-42m", "property": "piezoelectric response", "method": {"name": "r²SCAN, from the Berry phases and stresses of strained cells, the Born charges and the vibrations at Γ, at 0 K", "program": "dft", "known_error": "In our tests of r²SCAN on three crystals like wurtzite, d₃₃ was 2 to 20% from the measured one, and a soft crystal's coefficients, or those whose electrons' and atoms' parts largely cancel, can be much further off."}, "notes": ["The coefficients are the independent ones of one domain, in Voigt's notation, with x along a and y in the plane of a and b. e is for a held strain, and d for a free crystal. Both change sign in the inverted crystal.", "The values leave out spin–orbit coupling."], "caution": "Some of these results are doubtful; see the notes after them.", "structure": {"cell": {"a": 6.305, "c": 12.387}, "sites": [["Hf", "4d", 0, 0.5, 0.25], ["Ti", "2a", 0, 0, 0], ["Pt", "8i", 0.2299, 0.2299, 0.1284], ["Sb", "4c", 0, 0.5, 0], ["Sb", "4e", 0, 0, 0.2685]], "relaxed_in": "r²SCAN", "starting_structure": "a calculated one from the Open Quantum Materials Database"}, "values": {"largest_longitudinal_e_C_per_m2": 0.07, "largest_longitudinal_d_pC_per_N": 0.6, "largest_shear_d_pC_per_N": 1.4, "size_of_hydrostatic_d_pC_per_N": 0.0, "largest_longitudinal_g_mV_m_per_N": 3.5, "largest_thickness_coupling_k2_percent": 0.0, "largest_shear_thickness_coupling_k2_percent": 0.1, "largest_clamped_film_e31f_C_per_m2": 0.09, "largest_harvesting_figure_GPa": 0.04, "e_C_per_m2": {"e14": -0.08, "e36": -0.02}, "d_pC_per_N": {"d14": -1.4, "d36": -0.4}, "elastic_constants_GPa": {"C11": 185, "C12": 103, "C13": 100, "C33": 189, "C44": 59.9, "C66": 66.6}}, "ground_state": {"method": "r²SCAN", "program": "dft", "energy_above_hull_meV_per_atom": 4, "magnetic_order": "none"}, "notes_on_the_results": {"notes": ["The longitudinal e is largest in size along (x, y, z) = (0.58, 0.58, 0.58), at −0.07 C/m². Of that, −0.05 comes from the electrons with the atoms held, and −0.02 from the atoms' shifts.", "A plate's most nearly longitudinal thickness vibration has a coupling k² of under 0.1%, however the plate is cut. A shear thickness vibration's k² is up to 0.1%, with the normal along the lattice's [110]. Its motion is along (x, y, z) = (0.00, 0.00, 1.00), with an e of 0.08 C/m² in size and a stiffness at zero field of 59.9 GPa. The static permittivity along that normal is 19.6.", "In a film that its substrate holds in the plane, the transverse coefficient e₃₁,f, which is the charge on its faces for a stretch in the plane, is up to 0.09 C/m² in size, with the film's normal along (x, y, z) = (0.58, 0.58, 0.58). With that normal, e₃₁,f is +0.09 C/m² for a stretch along (x, y, z) = (−0.41, −0.41, 0.81), against +0.05 for one across that. Of the +0.09, +0.06 comes from the electrons with the atoms held, and +0.03 from the atoms' shifts. The harvesting figure e₃₁,f²/ε is under 0.1 GPa.", "In size, the largest longitudinal d is 0.6 pC/N, along (x, y, z) = (0.58, 0.58, 0.58). The largest voltage coefficient g of a plate with electrodes on its faces, which is d over the free crystal's permittivity, both along its normal, is 3.5 mV m/N, along (x, y, z) = (0.58, 0.58, 0.58). The largest shear coefficient of any cut is 1.4 pC/N in size, with the field along a, and the shear in the plane normal to the field. The crystal isn't polar, so an equal pressure on all sides gives no polarisation.", "No total e here reaches 0.1 C/m², and two programs' values can differ by 0.02 C/m², so e and the figures that follow from it are rough.", "The remaining notes are on the crystal's structure and ground state.", "Without spin–orbit coupling, a narrow gap in r²SCAN of a compound of Sb, Te, Hg or Tl can be too wide as well as too narrow."]}, "run_times": {"this_property": ["r²SCAN DFPT Γ-point phonons, permittivity and Born charges with their ground state (11 atoms, 5×5×5 k-mesh, further k-points of its own for the field's response): 95 s on 16 vCPUs (AMD EPYC).", "r²SCAN single point with Berry-phase polarisation, 4 runs (11 atoms, 6×6×6 k-mesh): 27 to 55 s each on 4 vCPUs (AMD EPYC), summing to 2.6 min.", "r²SCAN single point with Berry-phase polarisation (11 atoms, 6×6×6 k-mesh): 24 s on 16 vCPUs (AMD EPYC).", "Together these used 42 vCPU-minutes."]}}